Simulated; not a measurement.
{"formula": "Mn3O4", "space_group": "I4_1/amd", "property": "how the gap and the moments change with volume and pressure", "method": {"name": "a calculation under pressure, starting from the crystal as relaxed in r²SCAN+D3", "program": "our DFT code", "run_in": "r²SCAN+D3", "as_run": ["Our DFT code calculated the response to pressure, in r²SCAN+D3."], "in_general": "The crystal is held at 2% less and more volume, or 1% if its gap is narrow, with its shape and atoms relaxed, in the ground state's own method and magnetic order. The gap is that method's own, and not a hybrid's. No slope counts where the two sides differ widely, as when another band edge or spin state takes over. Our DFT code or VASP gives each cell's forces, stress, moments and levels. Our DFT code relaxes the atoms, and our own scripts do so for VASP, whose stress they correct for its cutoff. They also choose the cells and take differences."}, "notes": ["Our DFT code calculated the response to pressure, in r²SCAN+D3."], "caution": "Some of these results are doubtful; see the notes after them.", "structure": {"origin_choice": 2, "cell": {"a": 5.733, "c": 9.385}, "sites": [["Mn", "4a", 0, 0.75, 0.125], ["Mn", "8d", 0, 0, 0.5], ["O", "16h", 0, 0.0264, 0.2573]], "relaxed_in": "r²SCAN+D3", "starting_structure": "a measured one from the Crystallography Open Database"}, "values": {"gap's_slope_with_the_logarithm_of_the_volume_in_eV": 2.86, "gap's_slope_with_pressure_in_meV_per_GPa": -19.8, "least_direct_gap's_slope_with_the_logarithm_of_the_volume_in_eV": 2.74, "growth_of_the_moments_for_1%_more_volume_in_%": 0.21, "bulk_modulus_under_hydrostatic_pressure_in_GPa": 145}, "notes_on_the_results": {"notes": ["Under pressure: with 2% less and more volume (steps of 0.02 in ln V), and the shape and atoms relaxed, in the same magnetic order, the pressure changes by +3.05 and −2.73 GPa, which is a bulk modulus of 145 GPa. Each 1% of volume changes a by 0.23% and c by 0.54%.", "The r²SCAN+D3 gap changes by −58 meV when squeezed and by +57 meV when stretched, so dE/d ln V is 2.86 eV and dE/dP is −19.8 meV per GPa.", "The least direct gap changes by −55 meV when squeezed and by +54 meV when stretched, so its dE/d ln V is 2.74 eV and its dE/dP is −19.0 meV per GPa.", "The integral of the spin density's size, which is 1.79 μB per atom, changes by −0.43% when squeezed and by +0.41% when stretched, so d ln m/d ln V is 0.21."], "on_the_method": {"caveats": ["D3's coefficients change steeply with this crystal's size, which may have given it a false cell, energy, modulus or magnetic order."]}}, "run_times": {"this_calculation": ["Our DFT code, r²SCAN+D3 relaxation in a fixed cell, 8 runs (14 atoms, 245 k-points, spin-polarised): from 46 s (2 steps) to 3.3 min (3 steps) on 16 vCPUs, summing to 13 min.", "Our DFT code, r²SCAN+D3 single point with band energies, 3 runs (14 atoms, 245 k-points, bands at 79 k-points, spin-polarised): 26 to 50 s each on 16 vCPUs, summing to 2.0 min.", "Together these used 3.9 vCPU-hours."]}}